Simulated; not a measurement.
{"formula": "KPO2NH", "space_group": "R-3", "property": "core-level shift in X-ray photoemission", "of": {"line": "K 2p", "reference": "potassium, in space group 229"}, "method": {"name": "r²SCAN without spin–orbit coupling, with a core electron taken out of one atom in a supercell of 72 atoms, and the valence electrons relaxed (ΔSCF). Our own script subtracts the reference crystal's result", "program": "VASP 6.6.1, with our DFT code and pydefect 0.10.1 for a charged supercell's images", "known_error": "In our tests on 16 lines of oxides with a gap, 11 shifts were 0.4 to 1.5 eV above the measured ones, by 1.1 on average, and the others, which were Ti's and those of the narrow-gap Bi₂O₂Se, were up to 0.8 below them."}, "notes": ["The hole leaves the supercell charged. The screening part includes a correction of +0.85 eV for its periodic images, with the electrons' permittivity of 2.4 to 2.5 that our DFT code gives in r²SCAN.", "Counted from the valence band's top, as the known error's measurements of such crystals are too, a shift tells as much of that top as of the atom's charge. Counted from the Fermi level, as most spectra are, the line would lie higher by up to that top's real distance from the conduction band. The top is r²SCAN's, whose error differs between kinds of state, so a small shift between two crystals with unlike tops may be the functional's.", "A positive shift is a higher binding energy than the reference's. The initial-state part is from the level's depth in the ground state, and the screening part is positive where the hole is screened less well than in the reference. Satellites, vibrations and surfaces are left out.", "The level's depth is from the crystal's own cell, and the screening part from two runs of the supercell with the same settings, with the hole and without. There the hole's atom is a species of its own, and the others may have softer PAW files.", "The reference was calculated at its measured structure.", "The remaining notes are on the crystal's structure and ground state.", "The gap in r²SCAN is typically 20 to 30% too narrow, by our tests."], "values": {"binding_energy_from_the_valence_band_top_eV": 291.02, "binding_energy_shift_eV": -3.58, "initial_state_part_eV": -5.42, "screening_part_eV": 1.84, "counted_from": "the valence band's top", "reference_counted_from": "the Fermi level"}, "structure": {"cell": {"a": 12.641, "c": 10.174}, "sites": [["K", "18f", 0.0376, 0.2636, 0.0902], ["P", "18f", 0.0229, 0.1472, 0.6976], ["O", "18f", 0.029, 0.1749, 0.8411], ["O", "18f", 0.0392, 0.2437, 0.6], ["N", "18f", 0.0211, 0.1332, 0.3379], ["H", "18f", 0.0284, 0.1696, 0.43]], "relaxed_in": "r²SCAN", "starting_structure": "a calculated one from the Materials Project"}, "ground_state": {"method": "r²SCAN", "program": "our DFT code", "energy_above_hull_meV_per_atom": 0, "magnetic_order": "none"}, "run_times": {"this_property": ["Our DFT code, r²SCAN DFPT permittivity and Born charges with their ground state (36 atoms, 3×3×3 k-mesh, further k-points of its own for the field's response): 20 s on 16 vCPUs (AMD EPYC).", "pydefect, image-charge correction: 1 s on 4 vCPUs (AMD EPYC).", "Its runs, timed or not, include those on its reference."]}}